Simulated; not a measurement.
{"formula": "C15H16ClN3O4", "space_group": "P-1", "property": "refractive index and optical absorption", "method": {"name": "r²SCAN+rVV10 by independent particles, moved to HSE06's gap, without excitons, local fields, phonons or spin–orbit coupling", "program": "dft", "known_error": "In our tests on three crystals of molecules or rare-gas atoms the refractive index was 6 to 9% too high, partly because their relaxed cells are denser than the measured ones."}, "notes": ["Local fields, which are strong in a molecule or a molecular ion, would lower the index most along its bonds, and can halve the birefringence, though they hardly changed a carbonate's.", "The onsets rest on HSE06's gap, which is too narrow in such crystals, and leave out excitons, which lower a real edge and so take back much of that error, or reverse it. In our two tests, that gap lay 0.3 and 0.4 eV above the measured edge of absorption.", "Coordinates of k are in the reciprocal axes of the conventional cell.", "The remaining notes are on the crystal's structure and ground state.", "In a crystal of molecules, the gap in r²SCAN+rVV10 was typically 35 to 45% narrower than by G₀W₀ in our tests."], "caution": "Some of these results are doubtful; see the notes after them.", "values": {"refractive_index_at_long_wavelengths": 1.76, "electronic_permittivity": 3.09, "refractive_index_at_589_nm": 1.81, "refractive_index_at_589_nm_by_polarisation": {"at 51° from c": 1.68, "at 11° from b": 1.75, "at 37° from a": 1.97}, "birefringence_at_long_wavelengths": 0.246, "birefringence_at_589_nm": 0.29, "abbe_number": 19, "onset_of_direct_absorption_at_1_per_μm_eV": 3.59, "onset_above_band_gap_eV": 0.02, "onset_of_direct_absorption_at_10_per_μm_eV": 3.74, "direct_absorption_at_589_nm_per_μm": 0, "efficiency_of_an_ideal_solar_cell_0.5_μm_thick_by_direct_absorption_percent": 0.9}, "structure": {"cell": {"a": 8.505, "b": 8.566, "c": 11.506, "alpha": 70.51, "beta": 73.29, "gamma": 73.05}, "sites": [["C", "2i", -0.0065, 0.1123, 0.1118], ["C", "2i", 0.0625, 0.3257, 0.9031], ["C", "2i", 0.1105, 0.2149, 0.0132], ["C", "2i", 0.1682, 0.4256, 0.8136], ["C", "2i", 0.2703, 0.1039, 0.6542], ["C", "2i", 0.262, 0.9975, 0.586], ["C", "2i", 0.2784, 0.3095, 0.2556], ["C", "2i", 0.2698, 0.2046, 0.0315], ["C", "2i", 0.3256, 0.4131, 0.8335], ["C", "2i", 0.3548, 0.1629, 0.2216], ["C", "2i", 0.3801, 0.3021, 0.9413], ["C", "2i", 0.3924, 0.0589, 0.7217], ["C", "2i", 0.3778, 0.8474, 0.5853], ["C", "2i", 0.4462, 0.7169, 0.0416], ["C", "2i", 0.4974, 0.1938, 0.3468], ["H", "2i", 0.0268, 0.865, 0.7964], ["H", "2i", 0.0599, 0.6677, 0.1117], ["H", "2i", 0.0409, 0.9753, 0.1252], ["H", "2i", 0.1285, 0.855, 0.9136], ["H", "2i", 0.1308, 0.5095, 0.7272], ["H", "2i", 0.1673, 0.4012, 0.2321], ["H", "2i", 0.1641, 0.035, 0.5331], ["H", "2i", 0.1788, 0.2219, 0.6547], ["H", "2i", 0.257, -0.0009, 0.1896], ["H", "2i", 0.3362, 0.4212, 0.3751], ["H", "2i", 0.3649, 0.6689, 0.1316], ["H", "2i", 0.3765, 0.7628, 0.5338], ["H", "2i", 0.3908, 0.8505, 0.0024], ["H", "2i", 0.407, 0.1322, 0.7769], ["H", "2i", 0.411, 0.4861, 0.7619], ["H", "2i", 0.4456, 0.6484, 0.9766], ["O", "2i", 0.0159, 0.6849, 0.5244], ["O", "2i", 0.1218, 0.6621, 0.3146], ["O", "2i", 0.1869, 0.8686, 0.3775], ["O", "2i", 0.3063, 0.5769, 0.4547], ["N", "2i", 0.3233, 0.0909, 0.1417], ["N", "2i", 0.3671, 0.3272, 0.3307], ["N", "2i", 0.4925, 0.0902, 0.2796], ["Cl", "2i", 0.1555, 0.6988, 0.4182]], "relaxed_in": "r²SCAN+rVV10", "starting_structure": "a measured one from the Crystallography Open Database"}, "ground_state": {"method": "r²SCAN+rVV10", "program": "dft", "energy_above_hull_meV_per_atom": 416, "magnetic_order": "none"}, "notes_on_the_results": {"notes": ["Every transition is moved up by 0.78 eV, which makes the least direct gap 3.59 eV, as in HSE06. That is also its band gap, to within 0.02 eV.", "The transition across r²SCAN+rVV10's least direct gap, at the zone-boundary point k = (0.5, 0.5, 0), is forbidden or nearly so: its Kane energy 2|p|²/m is under 0.01 eV. The first transition at that point whose mean Kane energy is 1 eV or more lies 1.14 eV higher.", "Some polarisation reaches 1 per μm at 3.59 eV, but from 4.04 to 4.34 eV none does, and only at 4.49 eV do they all. The first polarisation lies at 52° from a and the last at 56° from b, 88° apart. In between, the strongest absorption falls back to 0.00 per μm, at 4.17 eV.", "Up to 11 eV, the mean ε₂, smoothed by 0.1 eV, has 6 peaks, of which the lowest in energy and the most prominent are 1.1 at 3.8 eV, 2.8 at 4.7 eV, 2.9 at 5.4 eV and 4.4 at 6.1 eV.", "A weaker band lies below the main absorption, and the onset at 1 per μm may be either's."]}, "run_times": {"this_property": ["HSE06 single point with band energies (78 atoms, 12 k-points, bands at 6 k-points): 74 s on 32 vCPUs (Intel Xeon).", "r²SCAN+rVV10 single point with independent-particle optics (78 atoms, 24 k-points, 305 bands, k·p interpolation between the k-points): 96 s on 16 vCPUs (Intel Xeon).", "r²SCAN+rVV10 single point with independent-particle optics (78 atoms, 24 k-points, 1 k-point for the optics, 108 empty bands): 46 s on 16 vCPUs (Intel Xeon).", "Together these used 77 vCPU-minutes."]}}